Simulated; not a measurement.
{"formula": "C4H5N2O3P", "space_group": "P2_1/c", "property": "refractive index and optical absorption", "method": {"name": "r²SCAN+rVV10 by independent particles, moved to HSE06's gap, without excitons, local fields, phonons or spin–orbit coupling", "program": "dft", "known_error": "In our tests on three crystals of molecules or rare-gas atoms the refractive index was 6 to 9% too high, partly because their relaxed cells are denser than the measured ones."}, "notes": ["Local fields, which are strong in a molecule or a molecular ion, would lower the index most along its bonds, and can halve the birefringence, though they hardly changed a carbonate's.", "The onsets rest on HSE06's gap, which is too narrow in such crystals, and leave out excitons, which lower a real edge and so take back much of that error, or reverse it. In our two tests, that gap lay 0.3 and 0.4 eV above the measured edge of absorption.", "The remaining notes are on the crystal's structure and ground state.", "In a crystal of molecules, the gap in r²SCAN+rVV10 was typically 35 to 45% narrower than by G₀W₀ in our tests."], "values": {"refractive_index_at_long_wavelengths": 1.68, "electronic_permittivity": 2.82, "refractive_index_at_589_nm": 1.71, "refractive_index_at_589_nm_by_polarisation": {"at 17° from c": 1.51, "along b": 1.77, "at 17° from a": 1.83}, "birefringence_at_long_wavelengths": 0.285, "birefringence_at_589_nm": 0.316, "abbe_number": 32, "onset_of_direct_absorption_at_1_per_μm_eV": 4.4, "onset_above_band_gap_eV": 0.2, "onset_of_direct_absorption_at_10_per_μm_eV": 5.25, "direct_absorption_at_589_nm_per_μm": 0, "efficiency_of_an_ideal_solar_cell_0.5_μm_thick_by_direct_absorption_percent": 0.0}, "structure": {"cell": {"a": 7.648, "b": 11.237, "c": 7.143, "beta": 90.06}, "sites": [["C", "4e", -0.0028, 0.1884, 0.2844], ["C", "4e", 0.0493, 0.6927, 0.7359], ["C", "4e", 0.2264, 0.1353, 0.846], ["C", "4e", 0.2731, 0.2459, 0.3727], ["H", "4e", 0.0928, 0.6157, 0.241], ["H", "4e", 0.2123, 0.037, 0.3903], ["H", "4e", 0.3207, 0.0649, 0.8692], ["H", "4e", 0.3545, 0.6515, 0.5038], ["H", "4e", 0.4024, 0.2203, 0.4201], ["P", "4e", 0.271, 0.6482, 0.7933], ["O", "4e", 0.2602, 0.5471, 0.9382], ["O", "4e", 0.3443, 0.591, 0.6101], ["O", "4e", 0.3716, 0.7459, 0.3578], ["N", "4e", 0.0656, 0.1045, 0.7947], ["N", "4e", 0.1582, 0.1591, 0.3416]], "relaxed_in": "r²SCAN+rVV10", "starting_structure": "a measured one from the Crystallography Open Database"}, "ground_state": {"method": "r²SCAN+rVV10", "program": "dft", "energy_above_hull_meV_per_atom": 256, "magnetic_order": "none"}, "notes_on_the_results": {"notes": ["Every transition is moved up by 1.24 eV, which makes the least direct gap 4.21 eV, as in HSE06. That is also its band gap.", "The transition across r²SCAN+rVV10's least direct gap, at Γ, is weak: its Kane energy 2|p|²/m is 0.04 eV, as a mean over polarisations. The first transition at that point whose mean Kane energy is 1 eV or more lies 1.35 eV higher.", "Some polarisation reaches 1 per μm at 4.26 eV, and at 4.49 eV all of them do, a spread of 0.23 eV.", "Up to 11 eV, the mean ε₂, smoothed, has peaks of 3.8 at 5.6 eV, 3.4 at 6.6 eV, 2.6 at 7.5 eV and 1.8 at 8.5 eV.", "The remaining notes are on the crystal's structure and ground state.", "Its volume ends 6% smaller than in the measured structure from which it began. The calculation leaves out thermal and zero-point expansion."]}, "run_times": {"this_property": ["HSE06 single point with band energies (60 atoms, 18 k-points, bands at 1 k-point): 3.4 min on 32 vCPUs (AMD EPYC).", "r²SCAN+rVV10 single point with independent-particle optics, 2 runs (60 atoms, 36 k-points): 41 s (1 k-point for the optics, 85 empty bands) and 8.6 min (147 empty bands) on 16 vCPUs.", "Together these used 4.3 vCPU-hours."]}}